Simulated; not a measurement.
{"series": "CH3C(C)NH* → CH3CNH* + C*, on the clean faces of conductors", "what_changes": "the face", "about": "These values are gathered from the members' own records, and the series may have further members that aren't given here. A pair of members is compared in the methods that have both. The methods disagree on it if two put it in opposite orders, each by more than any stated margin, and it's otherwise too close to tell if one is within that margin. Signs are counted likewise. A percentage is null where the mean size is within the margin. Agreement between methods doesn't show that they're right.", "quantities": [{"quantity": "the reaction's energy, in eV", "methods_and_checks": ["Plane-wave PAW DFT. rev-vdW-DF2 made the structures and vibrations, from starts that learned potentials proposed, and r²SCAN+rVV10, optB88-vdW and RPBE are single points on those structures. optB88-vdW is close kin to rev-vdW-DF2, so their agreement shows little, and RPBE has no dispersion, so it binds large fragments too weakly. A star marks what is adsorbed. Each fragment is alone in its cell on a clean face, where a film that grows is crowded and rough. Energies are electronic, with no zero-point energy unless they say so. Against 9 binding energies of H, O and small molecules on Ru, Rh and Ir, derived from measurements, the mean absolute error was 0.33 eV (29% of the mean size) in rev-vdW-DF2, 0.49 (43%) in r²SCAN+rVV10, 0.33 (29%) in optB88-vdW and 0.29 (25%) in RPBE. In rev-vdW-DF2, all of them were too strong. RPBE's error is mostly that of NH₃ and two alkanes, which it binds too weakly or not at all. In rev-vdW-DF2, 7 differences between them of over 0.2 eV (0.61 on average) were 25% off, and 100% had the right sign. So rev-vdW-DF2 missed our pass mark (0.2 eV and 25%, with differences under 50% off and 85% right in sign). Trends between faces are barely tested. No measured case had a halogen, a precursor or a large ligand, or was on Mo or a compound."], "members": [{"member": "Pt(111)", "rev-vdW-DF2": -0.14, "r²SCAN+rVV10": -0.35, "optB88-vdW": -0.1, "RPBE": -0.01}, {"member": "Rh(111)", "rev-vdW-DF2": -0.05, "r²SCAN+rVV10": -0.23, "optB88-vdW": 0.05, "RPBE": 0.2}], "agreement": {"margin": 0.05, "all methods but RPBE": {"on_each_member's_sign": {"agree": 1, "disagree": 0, "too_close_to_tell": 1}, "on_each_pair's_order": {"agree": 1, "disagree": 0}}, "all methods": {"on_each_member's_sign": {"agree": 0, "disagree": 1, "too_close_to_tell": 1}, "on_each_pair's_order": {"agree": 1, "disagree": 0}}, "r²SCAN+rVV10 against rev-vdW-DF2": {"on_each_member's_sign": {"agree": 1, "disagree": 0, "too_close_to_tell": 1}, "on_each_pair's_order": {"agree": 1, "disagree": 0}, "mean_difference": -0.195, "mean_absolute_difference_as_percent_of_the_mean_size": 205.3, "mean_absolute_difference_in_changes_between_members_as_percent_of_their_mean_size": 33.3}, "optB88-vdW against rev-vdW-DF2": {"on_each_member's_sign": {"agree": 1, "disagree": 0, "too_close_to_tell": 1}, "on_each_pair's_order": {"agree": 1, "disagree": 0}, "mean_difference": 0.07, "mean_absolute_difference_as_percent_of_the_mean_size": 73.7, "mean_absolute_difference_in_changes_between_members_as_percent_of_their_mean_size": 66.7}, "RPBE against rev-vdW-DF2": {"on_each_member's_sign": {"agree": 0, "disagree": 0, "too_close_to_tell": 2}, "on_each_pair's_order": {"agree": 1, "disagree": 0}, "mean_difference": 0.19, "mean_absolute_difference_as_percent_of_the_mean_size": 200.0, "mean_absolute_difference_in_changes_between_members_as_percent_of_their_mean_size": 133.3}}}, {"quantity": "the barrier, as the rise from the reactants to the highest of them, the top and the products, in eV", "methods_and_checks": ["Plane-wave PAW DFT. rev-vdW-DF2 made the structures and vibrations, from starts that learned potentials proposed, and r²SCAN+rVV10, optB88-vdW and RPBE are single points on those structures. optB88-vdW is close kin to rev-vdW-DF2, so their agreement shows little, and RPBE has no dispersion, so it binds large fragments too weakly. A star marks what is adsorbed. Each fragment is alone in its cell on a clean face, where a film that grows is crowded and rough. Energies are electronic, with no zero-point energy unless they say so. Against 15 barriers of small molecules on Ru, Rh, Ir and NiAl, derived from measurements (three are those of functionals that match molecular beams, one of them RPBE), the mean absolute error was 0.41 eV (46% of the mean size) in rev-vdW-DF2, 0.50 (55%) in r²SCAN+rVV10, 0.35 (39%) in optB88-vdW and 0.16 (18%) in RPBE. On average rev-vdW-DF2 put the 7 from the gas 0.56 eV (77%) too low, the 5 splittings on the surface 0.29 eV (31%) too low and the 3 recombinations 0.28 eV (22%) too high. In rev-vdW-DF2, 29 differences between them of over 0.2 eV (0.87 on average) were 58% off, and 86% had the right sign. So rev-vdW-DF2 missed our pass mark (0.2 eV and 25%, with differences under 50% off and 85% right in sign). RPBE met it. Trends between faces are barely tested. No measured case had a halogen, a precursor or a large ligand, or was on Mo or a silicide."], "members": [{"member": "Pt(111)", "rev-vdW-DF2": 0.97, "r²SCAN+rVV10": 0.91, "optB88-vdW": 1.05, "RPBE": 1.13}, {"member": "Rh(111)", "rev-vdW-DF2": 0.76, "r²SCAN+rVV10": 0.71, "optB88-vdW": 0.81, "RPBE": 0.9}], "agreement": {"margin": 0.05, "all methods but RPBE": {"on_each_member's_sign": {"agree": 2, "disagree": 0}, "on_each_pair's_order": {"agree": 1, "disagree": 0}}, "all methods": {"on_each_member's_sign": {"agree": 2, "disagree": 0}, "on_each_pair's_order": {"agree": 1, "disagree": 0}}, "r²SCAN+rVV10 against rev-vdW-DF2": {"on_each_member's_sign": {"agree": 2, "disagree": 0}, "on_each_pair's_order": {"agree": 1, "disagree": 0}, "mean_difference": -0.055, "mean_absolute_difference_as_percent_of_the_mean_size": 6.4, "mean_absolute_difference_in_changes_between_members_as_percent_of_their_mean_size": 4.8}, "optB88-vdW against rev-vdW-DF2": {"on_each_member's_sign": {"agree": 2, "disagree": 0}, "on_each_pair's_order": {"agree": 1, "disagree": 0}, "mean_difference": 0.065, "mean_absolute_difference_as_percent_of_the_mean_size": 7.5, "mean_absolute_difference_in_changes_between_members_as_percent_of_their_mean_size": 14.3}, "RPBE against rev-vdW-DF2": {"on_each_member's_sign": {"agree": 2, "disagree": 0}, "on_each_pair's_order": {"agree": 1, "disagree": 0}, "mean_difference": 0.15, "mean_absolute_difference_as_percent_of_the_mean_size": 17.3, "mean_absolute_difference_in_changes_between_members_as_percent_of_their_mean_size": 9.5}}}]}